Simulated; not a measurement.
{"formula": "LiCrCl4", "space_group": "Imma", "property": "orbital make-up of the electronic states", "method": {"name": "r²SCAN+U (U = 1 eV on Cr), with Löwdin's projections of the states", "program": "our DFT code", "known_error": "In our tests on eleven compounds of Cr to Ni, VASP's U, which acts on other orbitals than our DFT code's, gave the d states 1 to 9 points more of the valence edge, in one made the lowest empty state another band's, and moved the d states' centre up by up to 0.4 eV and the anion's p down by up to 0.6 in the five where those were compared, while another choice of orbitals often changes a share by 10 to 60% of itself."}, "notes": ["Our DFT code projects the states on free atoms' orbitals, made orthogonal by Löwdin's method, and our own script averages over energy, so counts and shares are approximate.", "A shell's centre is the mean energy of the middle 80% of its filled states, over all its element's atoms, and its marks are the means around their 10% and 90% points. Its count includes its share of the bonds, so a formally empty shell has one too.", "Energies are from the valence-band top, and states are counted down to −17 eV. A shell may have gaps between its marks, so its centre is a mean and needn't be a level. Weight in a distant band can pull a mark far out, and the centre too.", "The U lowers the filled states of the shell that it acts on and raises the empty ones, so these figures depend on its size.", "The shares of the highest filled and the lowest empty state are means over any states that are degenerate with them. Those within 0.3 eV can differ, since a flatter band nearby can outweigh that state.", "The rest of the states lies in shells that aren't named, such as most elements' outer s, or in no orbital, as between the atoms. Most metals' empty p shells aren't projected on, so their neighbours' counts and shares take in part of that weight.", "The remaining notes are on the crystal's structure and ground state.", "In our tests on five chlorides and bromides, the gap in r²SCAN with a U was up to 1.5 eV too narrow.", "r²SCAN+U can choose the wrong magnetic order, or give one to a crystal that really has none."], "structure": {"cell": {"a": 6.999, "b": 7.249, "c": 10.207}, "sites": [["Li", "4a", 0, 0, 0], ["Cr", "4c", 0.25, 0.25, 0.25], ["Cl", "8h", 0, 0.025, 0.253], ["Cl", "8i", 0.2438, 0.25, 0.022]], "relaxed_in": "r²SCAN+U (U = 1 eV on Cr)", "starting_structure": "a calculated one from the Alexandria database"}, "values": {"filled_shells": {"Cr 3d": {"electrons_per_atom": 4.4, "centre_eV": -2.57, "lower_mark_eV": -5.2, "upper_mark_eV": -0.8}, "Cl 3p": {"electrons_per_atom": 5.5, "centre_eV": -2.3, "lower_mark_eV": -4.1, "upper_mark_eV": -0.7}}, "shares_within_0.3_eV_of_the_valence_band_top_percent": {"Cl 3p": 82, "Cr 3d": 17, "the rest": 1}, "shares_within_0.3_eV_of_the_conduction_band_bottom_percent": {"Cr 3d": 65, "Cl 3p": 30, "the rest": 5}, "shares_of_the_highest_filled_state_percent": {"Cl 3p": 83, "Cr 3d": 16, "the rest": 1}, "shares_of_the_lowest_empty_state_percent": {"Cr 3d": 67, "Cl 3p": 27, "the rest": 6}}, "ground_state": {"method": "r²SCAN+U", "program": "our DFT code", "energy_above_hull_meV_per_atom": 28, "magnetic_order": "antiferromagnetic"}, "run_times": {"this_property": ["Our DFT code, r²SCAN+U single point with density of states (24 atoms, 48 k-points, 384-point k-mesh for the density of states, spin-polarised): 89 s on 16 vCPUs (Intel Xeon)."]}}